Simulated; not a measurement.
{"formula": "InAl4Sb5", "space_group": "Imm2", "property": "point defect", "of": {"defect": "O on Sb's site", "site": ["Sb", "2b", 0, 0.5, 0.2244]}, "method": {"name": "HSE06 supercell at one k-point, with the atoms held where r²SCAN+rVV10 left them after a search in PBEsol, and corrected for its size", "program": "VASP 6.6.1, with our DFT code for the band gap and the permittivities, and pydefect 0.10.1 for the correction", "known_error": "Twenty donors' levels were 0.13 eV from measured ones on average, but the eight deeper than 0.1 eV were 0.3 off and the worst 1.2."}, "notes": ["Only the nearest neighbours are listed, so longer bonds may be left out.", "The remaining notes are on the crystal's structure and ground state.", "The gap in r²SCAN+rVV10 is typically 20 to 30% too narrow, by our tests.", "With spin–orbit coupling a gap in r²SCAN+rVV10 is usually too narrow, so it needn't be nearer the real one than the gap without."], "caution": "Some of these results are doubtful; see the notes after them.", "values": {"host_band_gap_eV": 1.6, "stable_charges": [1, -1], "transition_levels": [{"charges": "+1/-1", "above_valence_band_eV": 0.42, "below_conduction_band_eV": 1.18}]}, "structure": {"cell": {"a": 4.401, "b": 22.021, "c": 6.23}, "sites": [["In", "2a", 0, 0, 0], ["Al", "4d", 0, 0.2021, 0.0005], ["Al", "4d", 0, 0.3975, 0.9989], ["Sb", "2b", 0, 0.5, 0.2244], ["Sb", "4d", 0, 0.1053, 0.2564], ["Sb", "4d", 0, 0.3, 0.2548]], "relaxed_in": "r²SCAN+rVV10", "starting_structure": "a calculated one, made by putting other elements into a structure from the Materials Project or the Crystallography Open Database and relaxing it with the learned potential PET-OMat"}, "ground_state": {"method": "r²SCAN+rVV10", "program": "our DFT code", "energy_above_hull_meV_per_atom": 3, "magnetic_order": "none"}, "notes_on_the_results": {"notes": ["Charges from +1 to −3 were calculated, in a supercell of 50 atoms whose images lie 10.8 Å apart. There, at one mean-value k-point, away from Γ, VASP relaxed 19 defect structures with PBEsol, and then, with r²SCAN+rVV10, the best at each charge that the defect held. A relaxation stops, often at its first step in the second functional, once it is predicted to gain under 4 meV more in the first or 8 meV in the second, and that gain is counted. One that runs out of steps may have up to 50 meV left. The size correction (after Kumagai and Oba) uses a static permittivity of 12.3. Of three sites it is on the one that is lowest at a charge of +1, by 0.09 and 0.90 eV in PBEsol. Its other charges were started only there, and on another site its levels may differ.", "VASP then ran HSE06 on five of the defect's structures and on the perfect cell, with the atoms held. Those are the states that were stable in r²SCAN or might become so, and the hybrid hasn't tested any other charge. The valence-band top is the perfect cell's highest level, moved by r²SCAN's step from its k-point to the true top, and the gap of 1.6 eV is HSE06's by our DFT code. These values leave out spin–orbit coupling, which narrows the ground state's gap by 0.18 eV.", "As the Fermi level rises through the gap, the defect's charge goes from +1 to −1. (+1/−1) lies 0.42 eV above the valence-band top and 1.18 eV below the conduction-band bottom. It takes more than one electron at once (negative U), and there the charge 0 lies 0.35 eV higher.", "Counting from the valence-band top, the study from r²SCAN+rVV10's energies, in the same gap, has (+1/−1) at 0.22 eV.", "At a charge of +1, it has 2 Al at 1.76 Å, where Sb had 2 Al at 2.66 Å and 2 In at 2.79 Å (of which 2 In are now 3.65 to 3.74 Å away), and lies 0.8 Å off the site. At a charge of −1, it has 2 Al at 1.75 Å, where Sb had 2 Al at 2.66 Å and 2 In at 2.79 Å (of which 2 In are now 3.17 to 3.20 Å away), and lies 1.1 Å off the site, and 2 In atoms have moved 0.7 Å towards the defect's site."]}, "run_times": {"this_property": ["Our DFT code, r²SCAN single point, 2 runs (10 atoms): 10 s (25 k-points) and 25 s (120 k-points) on 4 vCPUs (Intel Xeon).", "Our DFT code, r²SCAN single point with band energies, 5 runs (10 atoms): from 6 s (25 k-points, bands at 7 k-points) to 62 s (25 k-points, bands at 63 k-points) on 4 vCPUs, summing to 1.8 min.", "Our DFT code, HSE06 single point with band energies (10 atoms, 64 k-points, bands at 3 k-points): 3.0 min on 16 vCPUs (AMD EPYC).", "Our DFT code, r²SCAN DFPT Γ-point phonons, permittivity and Born charges with their ground state (10 atoms, 80 k-points, 280-point k-mesh for the density and further k-points of its own for the field's response): 2.2 min on 16 vCPUs (AMD EPYC).", "pydefect, finite-size charge corrections, 24 runs: 2 to 4 s each on 4 vCPUs, summing to 63 s.", "Its runs, timed or not, include those on the perfect crystal, and the semilocal search for the defect's structures."]}}